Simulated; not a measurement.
{"formula": "HfS3", "space_group": "P2_1/m", "property": "Seebeck coefficient against doping and temperature", "of": {"carriers": "electrons"}, "method": {"name": "Boltzmann equation at a constant relaxation time, on HSE06's bands with spin–orbit coupling, as our own script fitted them to its levels and r²SCAN's", "program": "The DFT code and BoltzTraP2 26.3.1", "known_error": "In our only tests with gaps over 1 eV in r²SCAN, on three oxides and TiCoSb, whose gaps reach 2.2 eV, it fell short of all 14 measured coefficients, typically by a third. Our checks add no k-points between the lines that a note describes, so a value can occasionally be off by several times what they show, above all where many bands cross near an edge, as in a supercell."}, "notes": ["Each mass is that of one parabolic band with as many electrons and the same conductivity or Seebeck coefficient.", "While one sign of carrier conducts, the coefficient depends on how the relaxation time changes with energy, and not on its length. The second set of values has scattering in proportion to the density of states, which in doped crystals missed measurements by more, nearly always falling short, and sometimes had the wrong sign.", "Doping only moves the Fermi level in the static crystal's bands, which is crude at 10²¹ per cm³. Phonon drag and polarons are left out, and whether the crystal can be so doped or so heated isn't calculated.", "The remaining notes are on the crystal's structure and ground state.", "The gap in r²SCAN+rVV10 is typically 20 to 30% too narrow, by our tests."], "caution": "Some of these results are doubtful; see the notes after them.", "structure": {"cell": {"a": 5.104, "b": 3.596, "c": 8.987, "beta": 97.43}, "sites": [["Hf", "2e", 0.2149, 0.25, 0.3453], ["S", "2e", 0.0302, 0.25, 0.8277], ["S", "2e", 0.6233, 0.25, 0.8301], ["S", "2e", 0.7377, 0.25, 0.4466]], "relaxed_in": "r²SCAN+rVV10", "starting_structure": "a calculated one from the Materials Project"}, "values": {"net_doping_per_cm3": [1e+18, 1e+19, 1e+20, 1e+21], "seebeck_coefficient_microvolt_per_K": {"300 K": [-524, -326, -134, -32], "600 K": [-588, -390, -193, -62], "900 K": [-631, -433, -237, -94]}, "seebeck_coefficient_with_scattering_by_density_of_states_microvolt_per_K": {"300 K": [-510, -313, -128, 17], "600 K": [-577, -378, -182, 0], "900 K": [-608, -409, -211, -22]}, "seebeck_coefficient_by_axis_microvolt_per_K": {"best conducting": {"300 K": [-525, -327, -134, -22], "600 K": [-588, -390, -193, -46], "900 K": [-626, -428, -231, -70]}, "second": {"300 K": [-522, -324, -133, -64], "600 K": [-589, -391, -196, -107], "900 K": [-648, -451, -258, -150]}, "third": {"300 K": [null, null, null, null], "600 K": [null, null, null, null], "900 K": [null, null, null, null]}}, "conductivity_over_relaxation_time_1e18_per_ohm_m_s": {"300 K": [0.045, 0.45, 4.4, 38], "600 K": [0.043, 0.43, 4.3, 38], "900 K": [0.042, 0.42, 4.2, 37]}, "conductivity_over_relaxation_time_by_axis_1e18_per_ohm_m_s": {"best conducting": {"300 K": [0.11, 1.1, 11, 88], "600 K": [0.1, 1.0, 10, 84], "900 K": [0.1, 1.0, 9.8, 79]}, "second": {"300 K": [0.027, 0.27, 2.6, 27], "600 K": [0.026, 0.26, 2.6, 30], "900 K": [0.026, 0.26, 2.6, 33]}, "third": {"300 K": [null, null, null, null], "600 K": [null, null, null, null], "900 K": [null, null, null, null]}}, "undoped_seebeck_coefficient_microvolt_per_K": {"900 K": -313}, "undoped_seebeck_coefficient_with_scattering_by_density_of_states_microvolt_per_K": {"900 K": -906}, "undoped_seebeck_coefficient_by_axis_microvolt_per_K": {"best conducting": {"900 K": -326}, "second": {"900 K": -424}, "third": {"900 K": 1101}}, "undoped_conductivity_over_relaxation_time_1e18_per_ohm_m_s": {"900 K": 6.5e-05}, "undoped_conductivity_over_relaxation_time_by_axis_1e18_per_ohm_m_s": {"best conducting": {"900 K": 0.00015}, "second": {"900 K": 3.9e-05}, "third": {"900 K": 4.5e-06}}, "undoped_carriers_of_each_sign_per_cm3": {"900 K": 1000000000000000.0}, "fermi_level_above_the_conduction_band_bottom_eV": {"300 K": [-0.1, -0.04, 0.04, 0.36], "600 K": [-0.24, -0.12, 0.02, 0.34], "900 K": [-0.4, -0.22, -0.02, 0.32]}, "conductivity_mass_in_electron_masses": {"300 K": [0.63, 0.63, 0.64, 0.74], "600 K": [0.65, 0.65, 0.66, 0.74], "900 K": [0.67, 0.67, 0.68, 0.75]}, "seebeck_mass_in_electron_masses": {"300 K": [1.3, 1.3, 1.1, 1.1], "600 K": [1.0, 1.0, 0.98, 1.1], "900 K": [0.97, 0.96, 0.94, 1.1]}, "highest_power_factor_over_relaxation_time_1e10_W_per_m_K2_s": {"300 K": 8.2, "600 K": 16, "900 K": 33}, "doping_at_that_power_factor_per_cm3": {"300 K": 7e+19, "600 K": 1e+20, "900 K": 1e+21}, "seebeck_coefficient_at_that_power_factor_microvolt_per_K": {"300 K": -165, "600 K": -168, "900 K": -94}, "with_a_coefficient_of_at_least_100_microvolt_per_K": {"highest_power_factor_over_relaxation_time_1e10_W_per_m_K2_s": {"900 K": 30}, "doping_at_that_power_factor_per_cm3": {"900 K": 8e+20}, "seebeck_coefficient_at_that_power_factor_microvolt_per_K": {"900 K": -101}}, "gap_of_these_bands_eV": 1.97}, "ground_state": {"method": "r²SCAN+rVV10", "program": "dft", "energy_above_hull_meV_per_atom": 0, "magnetic_order": "none"}, "notes_on_the_results": {"notes": ["The bands are r²SCAN's, corrected by a fit to HSE06's own levels at 48 k-points. Near the edges the fit misses a point that is left out of it by about 5 meV, on average.", "The bands have a gap of 1.97 eV, against a gap of 1.44 eV in r²SCAN with spin–orbit coupling.", "Within 0.3 eV of their bottom, the conduction bands have minima at the zone-boundary point k = (0, 0, 0.5) (one valley). Here k is in the reciprocal axes of the conventional cell. Valleys with a barrier of under 15 meV between them count as one. Where two bands cross, the interpolation can make the crossing look like a valley.", "The sums count the calculated bands' states within 1.2 eV of the band edges, with BoltzTraP2's limit on the Fermi function's argument (fd._FD_XMAX) set to 60. For the second set, our script finds the mean squared velocity at each energy in bins of 0.005 meV, on up to eight randomly shifted k-meshes.", "BoltzTraP2 interpolated the bands from 894 k-points that symmetry leaves distinct, and misses further points near the edges by about 1 meV. The crystal's lattice planes lie up to 8.9 Å apart, so each k-point near a band edge was put on a line of 12 across the zone, at right angles to those planes. As a check, the sums were repeated with lines of half as many, and with a Fourier series that is smoother from one line to the next, each time with other random shifts. That changes the given tables of Seebeck coefficients and conductivities by 5% or less, with a coefficient's size taken as at least 86 μV/K and at most 500. The values along an axis are null wherever it conducts under 2% as well as the best, since the fit's errors of a few meV can exceed the bands' own dispersion along it.", "The undoped values hang on the gap, and the coefficient above all on the assumption that electrons and holes have the same relaxation time. At 900 K they hold only for a perfect crystal, since a real one's defects can outnumber so few carriers. At 300 and 600 K so few carriers cross the gap that they aren't given.", "The values without an axis are for grains of all orientations side by side. In so low a symmetry the axes are the conductivity's principal ones, which are found anew at each doping and temperature. It can conduct under 5% as well along the third as it does at best, so the coefficient there is of little use.", "The highest power factor is sought among the dopings of 10¹⁷ to 10²¹ per cm³ that give the coefficient the carriers' own sign, and leave the Fermi level within 0.5 eV of the gap. At 900 K it is still rising at one of those limits. At 900 K its coefficient is under 100 μV/K in size, so the carriers' own conduction of heat would leave a poor thermoelectric."]}, "run_times": {"this_property": ["r²SCAN single point, 2 runs (8 atoms): 3 s (60 k-points) and 7 s (252 k-points) on 4 vCPUs (AMD EPYC).", "r²SCAN single point with band energies, 3 runs (8 atoms, 60 k-points): from 4 s (bands at 11 k-points) to 8 s (bands at 126 k-points) on 4 vCPUs (AMD EPYC), summing to 17 s.", "r²SCAN+SOC single point with band energies, 10 runs (8 atoms, 60 k-points): from 9 s (bands at 12 k-points) to 1.8 min (bands at 133 k-points) on 16 vCPUs, summing to 8.1 min.", "Gaussian-process model of a hybrid's correction to the bands, 3 runs: 2 to 5 s each on 4 vCPUs (Intel Xeon), summing to 10 s.", "HSE06+SOC single point with band energies, 2 runs (8 atoms, 30 k-points, light settings): 3.8 min (bands at 16 k-points) and 6.6 min (bands at 20 k-points) on 16 vCPUs (AMD EPYC).", "BoltzTraP2, band interpolation and Boltzmann transport, 3 runs (8 atoms, 10 bands): from 47 s (894 irreducible k-points) to 50 s (645 irreducible k-points) on 4 vCPUs (AMD EPYC), summing to 2.5 min.", "BoltzTraP2, band interpolation and search for valleys (8 atoms, 10 bands, 502 irreducible k-points): 13 s on 4 vCPUs (AMD EPYC).", "Together these used 5.1 vCPU-hours."]}}